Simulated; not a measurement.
{"formula": "YTiFe10", "space_group": "Pmmm", "property": "electric field gradients and quadrupole couplings", "method": {"name": "r²SCAN", "program": "dft", "known_error": "In our tests on 74 crystals, none a known magnet or with a U, 83 quadrupole couplings lay typically 10% from the measured ones, but small ones can be far off, and in four salts with nearly degenerate d orbitals Fe's Mössbauer splittings were mostly 1.6 to 3 times too large."}, "notes": ["The gradients are for atoms at rest. Vzz is the tensor's principal value of largest size. A coupling is the size of eQVzz/h, for the isotope's tabulated quadrupole moment Q (Stone, IAEA, INDC(NDS)-0833, 2021). A site's number counts its element's sites in the structure's order.", "The gradients are those of the magnetic state, whose order, uneven filling of the orbitals or slight distortion can give a site a gradient or an asymmetry that the structure's symmetry forbids. Where it makes a site's atoms differ, the largest is given. An NQR line leaves out the hyperfine field of that order, which would split it.", "The remaining notes are on the crystal's structure and ground state.", "r²SCAN puts the magnetic metals Cr, Fe and Co too low in energy beside many of their compounds, so one that has been made can seem unstable, most of all where that element is among its competing phases.", "r²SCAN can give a metal moments that are too large, or that the real one lacks, and can choose the wrong order."], "caution": "Some of these results are doubtful; see the notes after them.", "structure": {"cell": {"a": 3.999, "b": 4.936, "c": 8.597}, "sites": [["Y", "1a", 0, 0, 0], ["Ti", "1g", 0, 0.5, 0.5], ["Fe", "1d", 0.5, 0, 0.5], ["Fe", "1f", 0.5, 0.5, 0], ["Fe", "2q", 0, 0, 0.3417], ["Fe", "2r", 0, 0.5, 0.1826], ["Fe", "4v", 0.5, 0.2519, 0.2571]], "relaxed_in": "r²SCAN", "starting_structure": "a calculated one from the Alexandria database"}, "values": {"sites": {"Y": {"Vzz_1e21_V_per_m2": 6.72, "asymmetry": 0.08}, "Ti": {"Vzz_1e21_V_per_m2": 5.37, "asymmetry": 0.21, "Vzz_axis": "along a", "isotope": "49Ti", "quadrupole_coupling_size_MHz": 32.0, "highest_NQR_line_MHz": 6.84}, "Fe1": {"Vzz_1e21_V_per_m2": 8.31, "asymmetry": 0.84}, "Fe2": {"Vzz_1e21_V_per_m2": -8.96, "asymmetry": 0.37}, "Fe3": {"Vzz_1e21_V_per_m2": -6.71, "asymmetry": 0.14}, "Fe4": {"Vzz_1e21_V_per_m2": -6.82, "asymmetry": 0.54}, "Fe5": {"Vzz_1e21_V_per_m2": 7.39, "asymmetry": 0.77}}}, "ground_state": {"method": "r²SCAN", "program": "dft", "energy_above_hull_meV_per_atom": 117, "magnetic_order": "ferrimagnetic"}, "notes_on_the_results": {"notes": ["At Y, Fe1, Fe2, Fe3, Fe4 and Fe5, a coarser mesh of k-points may change the gradient by up to a quarter, or by 0.04 × 10²¹ V/m² where it is small.", "Where the asymmetry is near 1, Vzz's sign and axis say little."]}, "run_times": {"this_property": ["r²SCAN single point with electric field gradients, 2 runs (12 atoms, spin-polarised): 87 s (504 k-points) and 4.0 min (1,092 k-points) on 16 vCPUs (Intel Xeon)."]}}